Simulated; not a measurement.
{"conductor": "NiAl (CsCl type)", "grain_boundary": "asymmetric 35.4° boundary (1 -4 1)/(-11 -4 5) (Σ27)", "series": ["Asymmetric high-angle grain boundaries in NiAl (CsCl type)", "The asymmetric 35.4° boundary (1 -4 1)/(-11 -4 5) (Σ27) in cubic conductors"], "method_of_the_energies": "Plane-wave PAW DFT in our DFT code, at 0 K, without vibrations or spin–orbit coupling. The periodic cell has 278 atoms, and two boundaries about 16 Å apart, which an inversion makes alike. r²SCAN relaxed its atoms (to 0.015 eV/Å, on a coarser mesh, and without the program's test for saddles) and its third vector. The energies are single points on a mesh of 20 k-points in the whole zone, in a single layer along the normal, with a Gaussian smearing of 0.15 eV extrapolated to none, and with the search for lower electronic states on. Those in PBEsol and RPBE are on r²SCAN's structures, scaled evenly to each method's own bulk volume. The plane waves fade out smoothly around 480 eV in r²SCAN, 450 eV in PBEsol and 450 eV in RPBE. The boundary's energy is the excess over the perfect crystal, on the same k-points in the plane, so that much of their error cancels.", "method_of_the_resistance": "Landauer transmission at zero bias between two semi-infinite perfect crystals, from plane-wave PAW DFT in our DFT code, in r²SCAN, PBEsol and LAK (the meta-GGA of Lebeda, Aschebrock and Kümmel), all on one structure. The junction's potential comes from a slab of 408 atoms, with about 15 Å or more of each crystal, k-points that span 38 Å or more, a Gaussian smearing of 0.1 eV and no search for lower electronic states. Each crystal's potential comes from a bulk run of its own. The plane waves fade out smoothly around 480 eV in r²SCAN, 360 eV in PBEsol and 570 eV in LAK. The conductance per area, G, is averaged over the electrons' energies at 300 K, with the atoms at rest, and is summed over 62 inequivalent k-points in r²SCAN, on a fixed mesh of 12×10. With G₁ and G₂ the perfect crystals' ballistic conductances, the specific resistance is 1/G − (1/G₁ + 1/G₂)/2, a formula that takes the arriving electrons' directions to be randomised. 1 fΩ m² is 10⁻¹⁵ Ω m². The junction is one boundary of the periodic cell, cut midway to the next on each side, and not relaxed again. The program's second, refined self-consistent run was left out.", "structure_found_by": "Learned potentials only proposed the structures. 4 independent searches, and one more from their best, made 14,257 trials on the learned NEP89 and PET-MAD-XS, many with annealing, that varied the grains' slide and the boundary's number of atoms, and exchanged unlike atoms, at the crystal's own composition. The learned PET-MAD ranked the best, and another learned potential annealed the lowest again. r²SCAN relaxed 21 candidates, and this is the lowest that ended soundly, as the relaxation's mesh ranked them. No larger repeat was tried, and the search kept the boundary to a layer about 10 Å thick.", "tests": "These tests began from our usual meshes, which have a single layer of k-points along the normal. We tested one randomly drawn high-angle boundary in each of nine conductors, in r²SCAN. Grains about 1.7 times as thick changed the energy by at most 3%. Outside MoSi2, they changed the resistance by 4% in Cu and by under 2% in the rest. In six, 18 Å of each crystal in place of 11, and a finer sum over k-points, each changed the resistance by under 1%. MoSi2's changed by 7% with a longer slab and by 2% with a finer sum. Searches twice as long, from other seeds, changed the energy by at most 1.9% for eight boundaries in elemental metals and eight in compounds, but two of their resistances by 5 and 9%. For one boundary each in CoAl, RhAl, IrAl, NiSi and NiSi2, 22 Å of each crystal in place of 15 changed the resistance by at most 0.4%, though a crystal's potential had strayed by up to 0.5 eV. On 15 ordered grain boundaries in 11 conductors, 25 Å of each crystal in the slab changed the resistance by at most 0.5%. As a second code, SIESTA with TBtrans repeated 21 of our smaller general boundaries and faults in PBEsol, on the same structures and by the same formula. Of those, 9 had guests, and all were drawn at random. Our DFT code's whole resistance differed from SIESTA's by a median 0.9%, and by at most 19%.", "lab_check": "We found no usable measurement of the resistance of a boundary or fault in such a compound. On elemental metals' clean boundaries this method missed its lab check, as in earlier studies, since real polycrystals resisted up to several times as much. These energies haven't been compared with measurements.", "geometry": {"chosen": "At random, from the boundaries with unlike planes on the two sides that fit a small periodic cell, are turned by over 15° and lie over 10° from a symmetric one, leaving out those near Σ3 to Σ11. It stands for a general boundary, but isn't a draw from a real film's.", "lower grain": {"plane": "(1 -4 1)", "along_x": "[-1 -1 -3]"}, "upper grain": {"plane": "(-11 -4 5)", "along_x": "[-1 -1 -3]"}, "disorientation_deg": 35.4, "that_smallest_equivalent_rotation's_axis_from_the_boundary's_normal_deg": 18, "sigma": 27, "largest_strain_of_either_grain_in_the_plane_percent": 0.0, "r²SCAN_lattice_constants_A": [2.864, 2.864, 2.864]}, "energy_J_m2": {"r²SCAN": 1.37, "PBEsol": 1.28, "RPBE": 1.13}, "resistance": {"r²SCAN": {"specific_resistance_fOhm_m2": 0.696, "conductance_per_fOhm_m2": 0.5951, "perfect_crystal's_ballistic_conductance_per_fOhm_m2": {"lower grain": 1.0, "upper grain": 1.03}, "percent_of_channels_reflected": {"lower grain": 40.7, "upper grain": 42.2}, "percent_that_must_reflect_for_want_of_a_channel_at_the_same_wavevector_of_this_cell": {"lower grain": 4.0, "upper grain": 6.0}, "change_in_the_resistance_on_every_other_k_point_percent": -0.6}, "PBEsol": {"specific_resistance_fOhm_m2": 0.668, "conductance_per_fOhm_m2": 0.6064, "perfect_crystal's_ballistic_conductance_per_fOhm_m2": {"lower grain": 1.01, "upper grain": 1.03}, "percent_of_channels_reflected": {"lower grain": 39.8, "upper grain": 41.3}, "percent_that_must_reflect_for_want_of_a_channel_at_the_same_wavevector_of_this_cell": {"lower grain": 4.0, "upper grain": 6.0}, "change_in_the_resistance_on_every_other_k_point_percent": -0.1}, "LAK": {"specific_resistance_fOhm_m2": 0.742, "conductance_per_fOhm_m2": 0.5789, "perfect_crystal's_ballistic_conductance_per_fOhm_m2": {"lower grain": 1.0, "upper grain": 1.03}, "percent_of_channels_reflected": {"lower grain": 42.2, "upper grain": 43.7}, "percent_that_must_reflect_for_want_of_a_channel_at_the_same_wavevector_of_this_cell": {"lower grain": 3.0, "upper grain": 6.0}, "change_in_the_resistance_on_every_other_k_point_percent": -0.9}}, "its_range_across_methods_as_percent_of_their_mean": 10.6, "resistivity_that_one_such_boundary_across_a_line_every_10_nm_would_add_uOhm_cm": {"r²SCAN": 6.96, "PBEsol": 6.68, "LAK": 7.42}, "resistance_over_that_of_a_wall_that_scatters_every_electron_at_random": {"r²SCAN": 0.71, "PBEsol": 0.68, "LAK": 0.75}, "copper_by_the_same_methods": {"of": "the same boundary", "specific_resistance_fOhm_m2": {"r²SCAN": 0.167, "PBEsol": 0.168, "LAK": 0.171}, "this_one's_over_that": {"r²SCAN": 4.2, "PBEsol": 4.0, "LAK": 4.3}}, "another_form_of_this_boundary": {"about": "In r²SCAN, the highest form on which one of the searches ended, as the relaxation's mesh ranked them.", "energy_J_m2": 1.42, "specific_resistance_fOhm_m2": 0.682}, "the_boundary": {"about": "In r²SCAN, against the perfect crystal with as many atoms. An atom is disturbed if its dozen or so nearest neighbours lie, as a root mean square, over 0.25 Å from their places on either side, where one of the wrong element counts as missing.", "repeat's_area_A2": 104.4, "excess_volume_A3_per_A2": 0.37, "disturbed_atoms_per_nm2": 46.9, "thickness_of_their_layer_A": 7.2, "change_in_pairs_within_2.67_A_per_nm2": {"Al–Al": 3.8, "Al–Ni": -33.5, "Ni–Ni": 11.5}, "shortest_distances_A": {"Al–Al": {"here": 2.53, "in_the_bulk": 2.86}, "Al–Ni": {"here": 2.3, "in_the_bulk": 2.48}, "Ni–Ni": {"here": 2.3, "in_the_bulk": 2.86}}, "roomiest_hole's_distance_to_its_atoms_A": {"here": 2.04, "in_the_bulk": 1.6}}, "structure": {"repeat_in_the_plane_A": [[9.498, 0.0, 0.0], [-4.3173, 10.99, 0.0]], "lower_crystal": {"fills_the_heights_below_A": -0.338, "vectors_A": [[1.7269, 3.6633, 0.0], [-7.7711, 3.6633, 0.0], [-2.5904, -1.0176, 0.675]], "atoms_A": [["Ni", 4.749, 4.477, 0.675], ["Al", 2.59, 5.495, 0.0]]}, "atoms_between_A": [["Al", 4.34, 9.155, -0.024], ["Ni", -0.418, 9.139, -0.014], ["Al", 2.59, 5.495, 0.0], ["Ni", -2.159, 5.495, 0.0], ["Ni", 5.599, 1.851, 0.014], ["Al", 0.84, 1.835, 0.024], ["Ni", -2.985, 8.114, 0.635], ["Al", 1.754, 8.135, 0.647], ["Ni", 4.752, 4.495, 0.67], ["Al", 7.77, 0.812, 0.672], ["Ni", 3.028, 0.818, 0.699], ["Al", -0.035, 4.478, 0.711], ["Ni", 3.91, 7.105, 1.305], ["Al", 0.872, 10.778, 1.348], ["Al", -0.852, 7.101, 1.348], ["Ni", 2.118, 3.489, 1.354], ["Ni", -3.87, 10.774, 1.355], ["Al", 6.877, 3.483, 1.399], ["Ni", 1.303, 6.098, 2.012], ["Al", -1.701, 9.756, 2.016], ["Al", 6.058, 6.093, 2.03], ["Al", 4.296, 2.488, 2.037], ["Ni", 3.041, 9.763, 2.04], ["Ni", -0.483, 2.464, 2.106], ["Al", 5.238, 8.717, 2.638], ["Ni", 6.456, 1.432, 2.652], ["Ni", 0.489, 8.713, 2.665], ["Al", 1.718, 1.439, 2.686], ["Al", 3.447, 5.085, 2.71], ["Ni", -1.328, 5.074, 2.78], ["Al", 2.629, 7.68, 3.333], ["Al", 8.606, 0.41, 3.355], ["Ni", 3.916, 0.442, 3.375], ["Ni", -2.104, 7.68, 3.381], ["Al", 0.837, 4.106, 3.398], ["Ni", 5.592, 4.133, 3.502], ["Ni", -3.028, 10.402, 4.008], ["Ni", 4.754, 6.686, 4.014], ["Ni", 2.926, 3.107, 4.051], ["Al", 0.037, 6.678, 4.058], ["Al", 1.783, 10.406, 4.114], ["Al", 7.727, 3.009, 4.207], ["Ni", 3.994, 9.229, 4.596], ["Al", -0.786, 9.365, 4.617], ["Al", 5.121, 2.098, 4.66], ["Ni", 0.435, 2.06, 4.677], ["Ni", 2.206, 5.661, 4.851], ["Al", 6.902, 5.704, 4.898], ["Ni", 1.37, 8.204, 5.295], ["Al", 6.134, 8.275, 5.349], ["Ni", -0.438, 4.714, 5.393], ["Al", 2.534, 1.084, 5.396], ["Al", 4.282, 4.706, 5.526], ["Al", 9.254, 0.08, 5.933], ["Ni", 4.658, 0.219, 5.997], ["Ni", -1.126, 7.353, 6.089], ["Al", 3.609, 7.366, 6.147], ["Ni", 6.27, 3.647, 6.169], ["Al", 1.504, 3.586, 6.179], ["Ni", 2.672, 10.069, 6.379], ["Ni", -2.173, 10.012, 6.426], ["Al", 6.897, 1.401, 6.621], ["Al", 1.186, 6.39, 6.953], ["Al", 0.153, 9.133, 7.124], ["Ni", 6.252, 6.611, 7.231], ["Ni", 4.983, 9.026, 7.262], ["Ni", -0.37, 2.315, 7.381], ["Al", 4.378, 2.286, 7.491], ["Al", -1.591, 4.559, 7.509], ["Ni", 3.005, 4.651, 7.58], ["Al", 0.961, 0.099, 8.192], ["Ni", 5.629, 0.019, 8.235], ["Al", 2.711, 8.934, 8.382], ["Ni", -2.053, 8.951, 8.459], ["Al", 5.276, 4.771, 8.46], ["Ni", 3.953, 6.88, 8.524], ["Al", -0.892, 6.913, 8.524], ["Ni", 0.526, 4.774, 8.636], ["Ni", 6.583, 2.676, 8.729], ["Al", 1.805, 2.672, 8.772], ["Ni", 3.187, 0.573, 8.971], ["Al", 7.896, 0.543, 9.014], ["Ni", 1.359, 7.261, 9.498], ["Al", 6.062, 7.36, 9.578], ["Ni", 4.85, 9.488, 9.614], ["Al", 0.073, 9.452, 9.632], ["Ni", 7.391, 5.211, 9.785], ["Ni", 3.979, 3.132, 9.817], ["Al", 2.657, 5.243, 9.835], ["Al", -0.777, 3.108, 9.878], ["Al", 5.268, 1.086, 10.277], ["Ni", 0.524, 1.048, 10.321], ["Ni", 2.278, 9.982, 10.563], ["Al", -2.461, 9.957, 10.587], ["Al", 3.505, 7.795, 10.764], ["Ni", -1.258, 7.792, 10.767], ["Ni", 4.828, 5.672, 10.877], ["Al", 0.063, 5.692, 10.909], ["Al", 6.101, 3.583, 11.062], ["Ni", 1.343, 3.569, 11.091], ["Al", 2.713, 1.521, 11.304], ["Ni", 7.446, 1.538, 11.332], ["Al", 4.414, 10.438, 11.71], ["Ni", -0.309, 10.448, 11.756], ["Al", 0.958, 8.27, 11.867], ["Ni", 5.685, 8.304, 11.887], ["Al", 6.96, 6.167, 12.048], ["Ni", 2.215, 6.153, 12.07], ["Al", 3.525, 4.053, 12.214], ["Ni", -1.243, 4.05, 12.214], ["Al", 0.081, 1.99, 12.516], ["Ni", 4.841, 1.974, 12.518], ["Ni", -2.893, 10.912, 12.788], ["Al", 1.849, 10.892, 12.788], ["Ni", 3.116, 8.772, 12.994], ["Al", -1.632, 8.772, 13.007], ["Ni", -0.372, 6.652, 13.163], ["Al", 4.388, 6.638, 13.173], ["Ni", 5.67, 4.518, 13.338], ["Al", 0.92, 4.537, 13.376], ["Ni", 2.247, 2.457, 13.592], ["Al", 6.994, 2.449, 13.617], ["Ni", 8.309, 0.369, 13.925], ["Al", 3.557, 0.377, 13.931], ["Al", 5.28, 9.25, 14.128], ["Ni", 0.539, 9.256, 14.134], ["Ni", 6.545, 7.134, 14.294], ["Al", 1.801, 7.127, 14.314], ["Al", -1.663, 5.018, 14.497], ["Ni", 3.087, 5.007, 14.502], ["Al", 4.397, 2.922, 14.75], ["Ni", -0.362, 2.917, 14.751], ["Al", 0.967, 0.84, 15.023], ["Ni", 5.723, 0.835, 15.033], ["Ni", -2.061, 9.731, 15.251], ["Al", 2.694, 9.715, 15.256], ["Al", -0.783, 7.604, 15.44], ["Ni", 3.977, 7.599, 15.445], ["Al", 5.256, 5.488, 15.623], ["Ni", 0.496, 5.483, 15.634], ["Al", 1.804, 3.387, 15.858], ["Ni", 6.556, 3.389, 15.859]], "upper_crystal": {"fills_the_heights_above_A": 16.008, "vectors_A": [[-9.498, 0.0, 0.0], [4.3173, -10.99, 0.0], [-3.4538, -2.103, 0.225]], "atoms_A": [["Ni", -1.207, 12.284, 16.12], ["Al", -3.366, 11.81, 14.995]]}}, "run_times": ["r²SCAN relaxation of the bulk, in our DFT code (2 atoms): 6 s on 16 vCPUs (AMD EPYC).", "search for the boundary's low forms, on the learned potentials NEP89, PET-MAD-XS and PET-MAD, 5 runs: 5,467 to 6,775 s each on 32 vCPUs (AMD EPYC, Intel Xeon).", "anneals by molecular dynamics, and relaxations with a learned potential, and not DFT, 3 runs (266 to 278 atoms): 272 to 585 s each on one shared H100.", "r²SCAN relaxation of a form of the boundary, in our DFT code, 19 runs (266 to 278 atoms): 12 to 21 s each on one H200.", "r²SCAN single points of the grains' perfect crystals, in our DFT code, 2 runs (2 atoms): 8 to 16 s each on one H200.", "r²SCAN relaxation of a form of the boundary, in our DFT code, 2 runs (278 atoms): 20 to 24 s each on one H100.", "r²SCAN single point of the bicrystal, in our DFT code, 2 runs (266 to 278 atoms): 54 to 67 s each on one H200.", "PBEsol relaxation of the bulk, in our DFT code (2 atoms): 6 s on 16 vCPUs (AMD EPYC).", "PBEsol single point of the bicrystal, in our DFT code (278 atoms): 30 s on one H200.", "PBEsol single points of the grains' perfect crystals, in our DFT code (2 atoms): 19 s on one H200.", "RPBE relaxation of the bulk, in our DFT code (2 atoms): 6 s on 16 vCPUs (AMD EPYC).", "RPBE single point of the bicrystal, in our DFT code (278 atoms): 32 s on one H200.", "RPBE single points of the grains' perfect crystals, in our DFT code (2 atoms): 12 s on one H200.", "r²SCAN transmission in our DFT code, 2 runs (402 to 408 atoms): 197 to 203 s each on one H200.", "PBEsol transmission in our DFT code (408 atoms): 150 s on one H200.", "LAK transmission in our DFT code (408 atoms): 307 s on one H200."]}